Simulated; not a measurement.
{"series": "Exchange of hydroxide, oxide or water for C₂H₂O₄, to give M(III) with 1 × oxalate, at a net charge of −1", "what_changes": "the element M", "about": "These values are gathered from the members' own records, and the series may have further members that aren't given here. A pair of members is compared in the methods that have both. The methods disagree on it if two put it in opposite orders, each by more than any stated margin, and it's otherwise too close to tell if one is within that margin. Signs are counted likewise. A percentage is null where the mean size is within the margin. Agreement between methods doesn't show that they're right.", "quantities": [{"quantity": "log₁₀ K of exchange, with 12 outer waters", "methods_and_checks": ["Single points in def2-TZVPD and SMD water, with any CCSD(T) in a local approximation (DLPNO) and near its basis limit, on B3LYP-D4's structures and vibrations of the lowest forms that a learned potential proposed, at 25 °C. Any CCSD(T) has ωB97M-V's outer waters. All methods share their arrangements, which scatter by about 6 kJ/mol a solute, so small differences between members may be chance. We found too few measured constants of this sort to check it. As a rough guide, this is the check of our binding constants. Against 553 binding constants that were measured, or follow from measured constants, ωB97M-V's values with 12 outer waters were 2.5 powers of ten off on average (50% of their mean size), with a mean error of +1.8."], "members": [{"member": "B", "note": "[B(OH)₄]⁻ + C₂H₂O₄ ⇌ [B(C₂O₄)(OH)₂]⁻ + 2 H₂O.", "ωB97M-V": 8.1, "PBE0-D3(BJ)": 8.0, "r²SCAN-D4": 6.4, "CCSD(T)": 8.7}, {"member": "Sb", "note": "[Sb(OH)₄]⁻ + C₂H₂O₄ ⇌ [Sb(C₂O₄)(OH)₂]⁻ + 2 H₂O.", "ωB97M-V": 16.2, "PBE0-D3(BJ)": 15.6, "r²SCAN-D4": 14.5, "CCSD(T)": 16.5}], "agreement": {"margin": 0.5, "all methods": {"on_each_member's_sign": {"agree": 2, "disagree": 0}, "on_each_pair's_order": {"agree": 1, "disagree": 0}}, "PBE0-D3(BJ) against ωB97M-V": {"on_each_member's_sign": {"agree": 2, "disagree": 0}, "on_each_pair's_order": {"agree": 1, "disagree": 0}, "mean_difference": -0.35, "mean_absolute_difference_as_percent_of_the_mean_size": 2.9, "mean_absolute_difference_in_changes_between_members_as_percent_of_their_mean_size": 6.2}, "r²SCAN-D4 against ωB97M-V": {"on_each_member's_sign": {"agree": 2, "disagree": 0}, "on_each_pair's_order": {"agree": 1, "disagree": 0}, "mean_difference": -1.7, "mean_absolute_difference_as_percent_of_the_mean_size": 14.0, "mean_absolute_difference_in_changes_between_members_as_percent_of_their_mean_size": 0.0}, "CCSD(T) against ωB97M-V": {"on_each_member's_sign": {"agree": 2, "disagree": 0}, "on_each_pair's_order": {"agree": 1, "disagree": 0}, "mean_difference": 0.45, "mean_absolute_difference_as_percent_of_the_mean_size": 3.7, "mean_absolute_difference_in_changes_between_members_as_percent_of_their_mean_size": 3.7}}}, {"quantity": "log₁₀ K of exchange, with no outer waters", "methods_and_checks": ["Single points in def2-TZVPD and SMD water, with any CCSD(T) in a local approximation (DLPNO) and near its basis limit, on B3LYP-D4's structures and vibrations of the lowest forms that a learned potential proposed, at 25 °C. Each species' form was chosen by ωB97M-V, allowing for outer waters, and so needn't be its lowest without them, or in another method. We found too few measured constants of this sort to check it. As a rough guide, this is the check of our binding constants. Against 553 binding constants that were measured, or follow from measured constants, ωB97M-V's values with no outer waters were 9.3 powers of ten off on average (185% of their mean size), with a mean error of +9.3."], "members": [{"member": "B", "note": "[B(OH)₄]⁻ + C₂H₂O₄ ⇌ [B(C₂O₄)(OH)₂]⁻ + 2 H₂O.", "ωB97M-V": 15.4, "PBE0-D3(BJ)": 15.8, "r²SCAN-D4": 15.1, "LC-ωPBE-D3(BJ)": 16.1, "CCSD(T)": 16.0}, {"member": "Sb", "note": "[Sb(OH)₄]⁻ + C₂H₂O₄ ⇌ [Sb(C₂O₄)(OH)₂]⁻ + 2 H₂O.", "ωB97M-V": 19.6, "PBE0-D3(BJ)": 19.8, "r²SCAN-D4": 18.8, "LC-ωPBE-D3(BJ)": 20.4, "CCSD(T)": 19.9}], "agreement": {"margin": 0.5, "all methods": {"on_each_member's_sign": {"agree": 2, "disagree": 0}, "on_each_pair's_order": {"agree": 1, "disagree": 0}}, "PBE0-D3(BJ) against ωB97M-V": {"on_each_member's_sign": {"agree": 2, "disagree": 0}, "on_each_pair's_order": {"agree": 1, "disagree": 0}, "mean_difference": 0.3, "mean_absolute_difference_as_percent_of_the_mean_size": 1.7, "mean_absolute_difference_in_changes_between_members_as_percent_of_their_mean_size": 4.8}, "r²SCAN-D4 against ωB97M-V": {"on_each_member's_sign": {"agree": 2, "disagree": 0}, "on_each_pair's_order": {"agree": 1, "disagree": 0}, "mean_difference": -0.55, "mean_absolute_difference_as_percent_of_the_mean_size": 3.1, "mean_absolute_difference_in_changes_between_members_as_percent_of_their_mean_size": 11.9}, "LC-ωPBE-D3(BJ) against ωB97M-V": {"on_each_member's_sign": {"agree": 2, "disagree": 0}, "on_each_pair's_order": {"agree": 1, "disagree": 0}, "mean_difference": 0.75, "mean_absolute_difference_as_percent_of_the_mean_size": 4.3, "mean_absolute_difference_in_changes_between_members_as_percent_of_their_mean_size": 2.4}, "CCSD(T) against ωB97M-V": {"on_each_member's_sign": {"agree": 2, "disagree": 0}, "on_each_pair's_order": {"agree": 1, "disagree": 0}, "mean_difference": 0.45, "mean_absolute_difference_as_percent_of_the_mean_size": 2.6, "mean_absolute_difference_in_changes_between_members_as_percent_of_their_mean_size": 7.1}}}, {"quantity": "the product's shortest bond from the centre to that ligand, in Å", "methods_and_checks": ["B3LYP-D4 in C-PCM water, with no outer waters. Each species' form was chosen by ωB97M-V, allowing for outer waters, and so needn't be its lowest without them, or in another method."], "members": [{"member": "B", "note": "In [B(C₂O₄)(OH)₂]⁻.", "B3LYP-D4": 1.544}, {"member": "Sb", "note": "In [Sb(C₂O₄)(OH)₂]⁻.", "B3LYP-D4": 2.138}]}]}